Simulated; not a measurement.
{"series": "The residual resistivity of Al3Ta (D022) as it loses its order", "what_changes": "the long-range chemical order, and lastly the lattice", "about": "These values are gathered from the members' own records, and the series may have further members that aren't given here. A pair of members is compared in the methods that have both. The methods disagree on it if two put it in opposite orders, each by more than any stated margin, and it's otherwise too close to tell if one is within that margin. Signs are counted likewise. A percentage is null where the mean size is within the margin. Agreement between methods doesn't show that they're right.", "quantities": [{"quantity": "the residual resistivity, in µΩ·cm", "methods_and_checks": [{"for": ["an order of 0.75", "an order of 0.00"], "about": "The Kubo–Greenwood formula on plane-wave DFT in VASP, with our own extrapolation from an added scattering rate η to none, in three random supercells of about 200 sites, with their atoms at rest after relaxations by a learned potential and then PBEsol. The cells' scatter leaves a value unsure by several per cent or more, in all the methods alike, so close members' order is unsure. We didn't calculate whether a crystal would hold so much disorder. We compared about 680 of our results with about 3 defects for each 100 sites, in PBEsol, with the dilute limit by another method and program, which they needn't match exactly. In hosts with ample carriers, about 530 defects with no spin gave a median of 0.99 times that limit, with four fifths between 0.78 and 1.22 times, and all between 0.3 and 2.5. Another 70 weak scatterers, whose limit is under 5 µΩ·cm, gave 0.8 to 2.3 times, and 34 that were run with spin 0.2 to 1.9. In semimetals and other hosts with few carriers, 46 gave 0.1 to 3.3 times. That leaves out the cases that we call unresolved and ten whose guests lay in another place, and no larger amount was compared. The functionals share these errors, so their spread is no bound on them. This method narrowly passed its lab check on crystals. r²SCAN (or PBEsol, for three with moments) was off by a factor of 1.32 on average, where our limit for passing is 1.35, against the measured residual resistivities of 21 crystals with 2 to 26% of vacancies or solutes. It gave 0.6 to 1.3 times the measured value, but 3.5 times for one nitride whose perfect crystal is unstable. It put in the right order all ten pairs that differ only in amount, and whose measured values differ by over 20%. None had interstitials or exchanged atoms, and none was of NiAl, TiN, Ru, Mo, Rh or Ir."}, {"for": ["amorphous"], "about": "The Kubo–Greenwood formula on plane-wave DFT in VASP, with our own extrapolation from an added scattering rate η to none, in three glasses of about 140 atoms that a learned potential quenched, with their atoms at rest after relaxations by a learned potential and then PBEsol. The cells' scatter leaves a value unsure by several per cent or more, in all the methods alike, so close members' order is unsure. We haven't tested the size of the glass's cell, or the speed of its quench. This method missed its lab check on glasses. r²SCAN (or PBEsol, for one with moments) was off by a factor of 1.5 on average, where our limit for passing is 1.35, against the measured resistivities of 14 amorphous alloys of transition metals with Si, Al or N. It was too low for 12 of them, and sevenfold too low for the richest in Si. It also put two of Ti with Si in the wrong order, among three pairs that differ only in composition. All were of two elements, only one had N, and none had Cu, Ru, Rh, Ir, B, C, O or two transition metals."}], "members": [{"member": "an order of 0.75", "note": "The perfect crystal should give zero, but gives 67 µΩ·cm in r²SCAN, 23 µΩ·cm in PBEsol and 28 µΩ·cm in LDA, as the fit can take low transitions between a crystal's own bands for scattering. This value may be too high by about as much. The perfect crystal has few or slow carriers, which so few k-points sample poorly, so with few or weak defects the value may be off severalfold. Spin–orbit coupling, which these values lack, raised the resistivity of a lone defect of their sort by 147% in our other runs.", "r²SCAN": 219.0, "PBEsol": 210.0, "LDA": 211.0}, {"member": "an order of 0.00", "note": "A cell changed its shape by 7%, which a film's surroundings might not allow. So it may no longer have the named structure.", "r²SCAN": 128.0, "PBEsol": 123.0, "LDA": 123.0}, {"member": "amorphous", "note": "A glass began to crystallise in its first quench, and was cooled again faster.", "r²SCAN": 174.0, "PBEsol": 166.0, "LDA": 166.0}], "agreement": {"margin": 2.0, "all methods": {"on_each_member's_sign": {"agree": 3, "disagree": 0}, "on_each_pair's_order": {"agree": 3, "disagree": 0}}, "PBEsol against r²SCAN": {"on_each_member's_sign": {"agree": 3, "disagree": 0}, "on_each_pair's_order": {"agree": 3, "disagree": 0}, "mean_difference": -7.33, "mean_absolute_difference_as_percent_of_the_mean_size": 4.2, "mean_absolute_difference_in_changes_between_members_as_percent_of_their_mean_size": 4.4}, "LDA against r²SCAN": {"on_each_member's_sign": {"agree": 3, "disagree": 0}, "on_each_pair's_order": {"agree": 3, "disagree": 0}, "mean_difference": -7.0, "mean_absolute_difference_as_percent_of_the_mean_size": 4.0, "mean_absolute_difference_in_changes_between_members_as_percent_of_their_mean_size": 3.3}}}]}